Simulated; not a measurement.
{"formula": "ScCo2B2C", "space_group": "I4/mmm", "property": "magnetic ground state among collinear orders", "method": {"name": "r²SCAN", "program": "dft", "known_error": "On metals of V to Ni other than oxides and halides in our tests, it told rightly whether a magnet has a net moment or is an antiferromagnet in 82 of 96, made strong magnets' net moments 14% too large on average, and gave moments to 13 of 22 that have no magnetic order. Its competing phases and elements may have used any of our builds. Put on one zero, their energies agreed within 0.13 meV per atom in nine of ten, but about one magnetic run in fifty ended in another state."}, "notes": ["The moments are spins alone, and a site's is that within a sphere whose radius is about 0.4 of its atom's shortest bond.", "r²SCAN puts the magnetic metals Cr, Fe and Co too low in energy beside many of their compounds, so one that has been made can seem unstable, most of all where that element is among its competing phases.", "Plain r²SCAN's moments in the antiferromagnetic metals that we tested were about right where the measured ones are large, but 1 to 2 μB too high where those are about 2 μB or less. Plain r²SCAN also gives moments, small or large, to many metals that have no magnetic order."], "caution": "Some of these results are doubtful; see the notes after them.", "values": {"magnetic_order": "antiferromagnetic", "kind_of_order_is_decided_in_this_method": true, "net_moment_μB_per_formula_unit": 0.0, "site_moments_μB": {"Co": [0.91, -0.91], "B": [0.04, -0.04]}, "list_of_orders": [{"order": "the ground state's order (spins opposed in none of the Co–Co pairs at 2.36 Å and all at 5.35 Å)", "energy_meV_per_magnetic_atom": -27}, {"order": "parallel spins (0.7 μB on Co)", "energy_meV_per_magnetic_atom": 0}, {"order": "spins opposed in half of the Co–Co pairs at 2.36 Å and none at 5.35 Å", "energy_meV_per_magnetic_atom": 13.3}, {"order": "spins opposed in half of the Co–Co pairs at 2.36 Å and all at 5.35 Å (0.7 μB on Co)", "energy_meV_per_magnetic_atom": 20}]}, "structure": {"cell": {"a": 3.335, "c": 10.738}, "sites": [["Sc", "2a", 0, 0, 0], ["Co", "4d", 0, 0.5, 0.25], ["B", "4e", 0, 0, 0.3612], ["C", "2b", 0, 0, 0.5]], "relaxed_in": "r²SCAN", "starting_structure": "a calculated one from the Alexandria database"}, "ground_state": {"method": "r²SCAN", "program": "dft", "energy_above_hull_meV_per_atom": 52}, "notes_on_the_results": {"notes": ["By their coarse meshes of k-points, the list's energies can be several meV off.", "Spins are parallel out to 5.27 Å, and opposed in all of the Co–Co pairs at 5.37 Å and in all at 5.86 Å. The spins form alternating (001) layers, 5.4 Å apart.", "This is the lowest state found from ten collinear starts. The list's distances and energies, per Co, are from rougher runs with fewer k-points, on the structure relaxed from parallel spins. With the two compared states relaxed and with the full k-points, this state lies 28 meV per Co below parallel spins. The list leaves out further states, from +22 up."]}}